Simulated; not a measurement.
{"formula": "Sc5Si3", "space_group": "P6_3/mcm", "property": "phonon-limited electrical resistivity", "method": {"name": "Harmonic phonons and their coupling to the electrons by linear response in r²SCAN, without spin–orbit coupling, and then the Boltzmann equation, whose result our own script scales to the converged plasma energy", "program": "dft", "known_error": "In our tests it gave 0.35 to 1.6 times the measured resistivities of 37 compounds, and typically 0.85 times."}, "notes": ["The mesh of phonons stands for a supercell 12 Å wide. The electrons' smearing of 0.4 eV, with which the phonons were calculated, can hide a weak charge-density wave. For the sums over the Fermi surface, the phonons and their coupling were interpolated onto a much denser mesh.", "The resistivity that is given without an axis is the inverse of the conductivity's mean over directions, the mean free path is a mean too, and the plasma energy a root mean square.", "The wire is a square one along the best of three directions at right angles, whose walls scatter every electron diffusely. Wires in other directions may differ: in our two tests on cubic metals, they gave up to 7% more in NiAl, and about twice as much in ReO₃.", "In our tests on 20 superconductors, λ in r²SCAN was typically 1.5 times the value inferred from experiment."], "caution": "The crystal's structure or ground state is in some doubt; see the notes after the results.", "structure": {"cell": {"a": 7.889, "c": 5.833}, "sites": [["Sc", "4d", "1/3", "2/3", 0], ["Sc", "6g", 0.2421, 0, 0.25], ["Si", "6g", 0.6058, 0, 0.25]], "relaxed_in": "r²SCAN", "starting_structure": "a calculated one from the Materials Project"}, "values": {"resistivity_300K_microohm_cm": 93, "resistivity_by_axis_300K_microohm_cm": {"a": 87, "c": 110}, "resistivity_rise_300K_percent_per_K": 0.38, "resistivity_77K_microohm_cm": 12, "resistivity_of_8nm_wire_along_best_of_three_axes_300K_microohm_cm": 120, "current_weighted_mean_free_path_300K_nm": 3.7, "drude_lifetime_300K_fs": 16, "electronic_thermal_conductivity_by_wiedemann_franz_300K_W_per_m_K": 7.9, "plasma_energy_eV": 1.8, "plasma_energy_by_axis_eV": {"a": 1.9, "c": 1.8}, "root_mean_square_fermi_speed_1e6_m_per_s": 0.2, "states_of_both_spins_at_fermi_level_per_eV_per_atom": 0.62, "electron_phonon_coupling_lambda": 0.28, "transport_electron_phonon_coupling": 0.33, "phonon_energy_below_which_half_of_the_transport_coupling_lies_meV": 21, "phonon_energy_below_which_half_of_the_resistivity_at_77K_lies_meV": 14}, "measured": ["Measured: resistivity 143 μΩ cm (293 K)."], "ground_state": {"method": "r²SCAN", "program": "dft", "energy_above_hull_meV_per_atom": 0, "magnetic_order": "none"}, "notes_on_the_results": {"notes": ["In μΩ cm, the resistivity is 1207 times the transport coupling, λ_tr, over the square of the plasma energy in eV, times 0.93 for how fully 300 K excites the phonons, and times 0.85 for the rest: the current favours the states that scatter least, and the bands change within kT of the Fermi level. The rise with temperature and the value at 77 K are by Ziman's formula, which at 77 K lay 10 to 80% above the full Boltzmann equation in our tests.", "The mean free path isn't scaled to the converged plasma energy, and its convergence with the mesh for the Fermi surface wasn't checked. With an eighth of the points on the mesh for the Fermi surface, the resistivity comes out within 1%, and changes by up to 3% along single directions, and the wire's differs by 1%. The full mesh's density of states is within 3% of the converged one. There were 2 runs, in which the phonons' mesh, the k-points and the Fermi surface's mesh stood for supercells of the following widths. At 12, 35 and 82 Å, the Fermi surface wasn't well resolved, and λ was 0.29. The run at 12, 35 and 117 Å gave this result. The phonons' own mesh wasn't refined.", "The remaining notes are on the crystal's structure and ground state.", "Learned potentials relaxed some other structures of this formula and put them higher, and DFT didn't calculate them, so one may still be lower."]}, "run_times": {"this_property": ["r²SCAN single point (16 atoms, 36 k-points): 7 s on 4 vCPUs (AMD EPYC).", "r²SCAN single point (16 atoms, 441 k-points): 10 s on 16 vCPUs (AMD EPYC).", "r²SCAN relaxation (16 atoms, 175 k-points, 2 steps): 9 s on 16 vCPUs (AMD EPYC).", "r²SCAN DFPT electron–phonon coupling with its ground state, Boltzmann resistivity and Eliashberg equations, 2 runs (16 atoms, 6×6×6 k-mesh, 2×2×2 q-mesh): 78 min (20×20×20 fine k- and q-mesh) and 78 min (14×14×14 fine k- and q-mesh) on 60 vCPUs (AMD EPYC).", "Together these used 156 vCPU-hours."]}}